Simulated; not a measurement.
{"formula": "Mg2Co3P", "space_group": "P6_3/mmc", "property": "altermagnetism and spin splitting", "method": {"name": "r²SCAN", "program": "dft", "known_error": "Its classing of a given order agreed with a second analysis for all 137 antiferromagnets in our tests, so it is as sure as the calculated order and structure."}, "notes": ["The remaining notes are on the crystal's structure and ground state.", "r²SCAN puts the magnetic metals Cr, Fe and Co too low in energy beside many of their compounds, so one that has been made can seem unstable, most of all where that element is among its competing phases.", "r²SCAN can give a metal moments that are too large, or that the real one lacks, and can choose the wrong order."], "values": {"is_altermagnet": false, "largest_spin_moment_within_a_sphere_μB": 1.58}, "structure": {"cell": {"a": 4.876, "c": 7.546}, "sites": [["Mg", "4f", "1/3", "2/3", 0.0647], ["Co", "6h", 0.8292, 0.6584, 0.25], ["P", "2a", 0, 0, 0]], "relaxed_in": "r²SCAN", "starting_structure": "a calculated one from the Open Quantum Materials Database"}, "ground_state": {"method": "r²SCAN", "program": "dft", "energy_above_hull_meV_per_atom": 71, "magnetic_order": "antiferromagnetic"}, "notes_on_the_results": {"notes": ["In the calculated order, spins are parallel out to 2.50 Å, and opposed in all of the Co–Co pairs at 4.04 Å and in none at 4.22 Å. The real crystal's pattern can be another.", "It isn't an altermagnet, since an inversion takes one spin's atoms to the other's, which makes the two spins' bands the same at every k-point. None of the orders that were searched is one."]}}